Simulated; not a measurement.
{"film": "amorphous In–Zn oxide (In:Zn = 1:2)", "defect": "one H in an oxygen vacancy", "method": "Plane-wave PAW DFT in VASP 6.6.1, with the potentials In_d, Ga_d_GW, Zn, O and H, at 450 eV, in a periodic amorphous cell of about 72 metal atoms, made self-consistent at the one k-point (¼, ¼, ¼). Each run begins with a rough one in PBEsol, which in a charged cell gives a BRMIX warning, as it starts from neutral atoms. Every run is a single point at a structure that r²SCAN relaxed in our DFT code, in a cell that a learned potential had quenched. A defect's structure is a minimum from a search about one site. It needn't be the lowest there, nor its charge the stable one. The cell has one defect for about 100 O, and a uniform background cancels any charge. Its O are matched to the perfect film's by the least movement, which also names any vacant site, and a distance from the defect is from the nearest of that site and its H. r²SCAN and LAK are meta-GGAs, and HSE06 is a screened hybrid. A quadrupole coupling, as NMR sees it, is C_Q = eQV_zz/h, where V_zz is the largest principal value in size of the electric field gradient at the nucleus, with the atoms at rest and no spin. η is that tensor's asymmetry, from 0 to 1, and near 1 the sign of C_Q means little. Q is 2.85783 for ²H, −25.58 for ¹⁷O, 772 for ¹¹⁵In, 107 for ⁷¹Ga and 122 for ⁶⁷Zn, in mb (Pyykkö, Mol. Phys. 116, 1328, 2018), the last good to 8%. The cores are frozen, so their polarisation is left out. The atoms described are any H, any hydroxyl's O, the nearest metal to any H on metal and, where electrons are trapped, the nearby metal or pair of metals whose spheres gain most s electrons in r²SCAN. Beside an H, those must also match the metals that hold the electrons in our DFT code. If that leaves no O or no metal, the most changed one is added, which is that within 4 Å whose 1s level the defect moves most, up or down. In, Ga and Zn count as bonded to O within 2.65, 2.35 and 2.5 Å, and to H within 2.45, 2.2 and 2.25, and H to O within 1.3.", "film's_making": "The film is modelled by 7 cubic, periodic and stoichiometric cells of 156 atoms, with no surface and no hydrogen of their own. A learned potential cooled each from a melt, at 10 K/ps from 1,900 to 700 K, at no pressure. 1 more of this film's cells was dropped for beginning to crystallise. r²SCAN relaxed the cells to zero pressure, though a cube keeps a shear stress of about 1 GPa, and aged them: it put a vacancy (neutral, and +2) or a proton at each O, or a hydride beside each metal atom, relaxed, undid that and relaxed again, and kept any form that was over 0.04 eV lower with no O–O or metal–metal bond. A wider search can still find lower ones. A sputtered or ALD film isn't made so, and its structure may differ.", "known_errors": "Against PySCF's r²SCAN with all electrons in 11 small molecules, the gradients at In, Ga and Zn were on average 10 to 12% too small with the usual potentials, and 2 to 4% with semicore ones, which free the next s and p shells. With either they were about 4% too small at O, and 3% too large at H. In four cells of amorphous InGaZnO₄, semicore potentials raised In's by 10%, Ga's by 9% and Zn's by 4%. No value here is corrected for that. In five defects' cells with the usual potentials, a cutoff of 600 eV or four k-points moved an element's in r²SCAN by under 1% on average. No larger cell was tried, and no second code has repeated a film.", "lab_check": "Against seven measured couplings of Zn, Ga and O in crystalline oxides and hydroxides, r²SCAN's median miss was 20%, which misses our bar of 15%, LAK's 20% and HSE06's 18%. r²SCAN's were 20 to 26% too small at three Ga, 43% at the one Zn, and up to 17% too large at three O. With semicore potentials, which we tried afterwards, its median miss was 18%. We found none at In or H, or in a film.", "series": "Quadrupole couplings: single H atoms in oxygen vacancies in amorphous In–Zn oxide (In:Zn = 1:2)", "cell": {"name": "cell 5, site 127", "atoms_with_no_defect": "In24 Zn48 O84", "side_Å": 12.48, "film's_density_g/cm³": 6.17}, "charge": "−1", "hydrogen_is": "H on metal", "metals_about_the_vacant_site_in_the_perfect_film": "Zn4", "atoms_within_4_Å_of_the_defect_or_described_below,_by_their_numbers_in_this_cell,_xyz_in_Å": "the vacant site: -0.20 -0.51 0.40; H 155: 0.00 0.00 0.00; Zn 69: 0.98 1.27 0.29; Zn 28: -1.33 0.34 -0.98; Zn 34: -0.73 -1.07 2.06; Zn 67: -0.11 -2.15 -0.45; O 129: -1.46 -1.50 -1.83; O 91: 1.78 -1.77 -1.10; O 97: -0.76 0.71 2.82; O 143: -0.18 2.73 0.76; O 123: 2.11 1.42 -1.29; Zn 60: -2.41 -2.31 0.80; O 102: -2.72 1.31 -0.12; O 151: 2.10 1.06 1.93; O 94: -0.92 1.23 -2.69; O 110: 0.05 -2.69 2.93; Zn 61: 2.88 -0.72 1.85; Zn 66: 3.24 -0.19 -1.10; O 93: 0.52 -3.98 0.15; In 10: -1.99 2.26 1.89; O 106: -2.63 -1.90 2.69; In 6: 0.99 1.97 -3.06; Zn 57: 0.87 1.83 3.29; O 107: 2.81 -2.64 1.85", "about_this_form": ["A wider search in r²SCAN has since found a lower form at this site and charge.", "In r²SCAN this form's highest filled level lies over the conduction edge or within 0.3 eV of it, so in a larger cell the band may take its electrons.", "Its H is bonded as at charge +1, and metals nearby trap the two further electrons. Except in Ga-rich films with no In, such forms nearly always lie over their site's form at +1 in HSE06, even with the Fermi level at the conduction edge."], "nuclei": [{"nucleus": "²H of atom 155", "is": "an H on metal", "neighbours_(and_how_many_O_each_metal_has)": "Zn at 1.63 Å (3 O), Zn at 1.69 Å (3 O), Zn at 2.20 Å (3 O); nearest O at 2.74 and 2.77 Å", "C_Q_MHz": {"r²SCAN": 0.056, "LAK": 0.058, "HSE06": 0.058}, "η": {"r²SCAN": 0.7, "LAK": 0.7, "HSE06": 0.72}}, {"nucleus": "¹⁷O of atom 97", "is": "the most changed O within 4 Å", "neighbours_(and_how_many_O_each_metal_has)": "Zn at 1.94 Å (3 O), Zn at 2.03 Å (4 O), In at 2.19 Å (6 O), In at 2.28 Å (6 O)", "from_the_defect_Å": 2.77, "in_the_perfect_film": "Zn at 1.99 Å (4 O), Zn at 2.00 Å (4 O), In at 2.16 Å (6 O), In at 2.22 Å (6 O)", "moved_from_there_Å": 0.15, "in_the_perfect_film_in_r²SCAN": {"C_Q_MHz": 2.62, "η": 0.22}, "C_Q_MHz": {"r²SCAN": 2.47, "LAK": 2.38, "HSE06": 2.51}, "η": {"r²SCAN": 0.6, "LAK": 0.56, "HSE06": 0.56}}, {"nucleus": "⁶⁷Zn of atom 69", "is": "the nearest metal to an H on metal", "neighbours": "O at 1.92, 1.95 and 1.99 Å; H at 1.63 Å; nearest metal Zn at 2.80 Å", "from_the_defect_Å": 1.63, "in_the_perfect_film": "O at 1.95, 1.96, 1.96 and 2.01 Å; nearest metal Zn at 2.86 Å", "moved_from_there_Å": 0.22, "in_the_perfect_film_in_r²SCAN": {"C_Q_MHz": 7.1, "η": 0.47}, "C_Q_MHz": {"r²SCAN": -10.6, "LAK": -10.4, "HSE06": -10.5}, "η": {"r²SCAN": 0.89, "LAK": 0.97, "HSE06": 1.0}}, {"nucleus": "⁶⁷Zn of atom 60", "is": "a metal with a share of the trapped electrons", "neighbours": "O at 1.88 and 1.95 Å; nearest metal Zn at 2.44 Å", "from_the_defect_Å": 2.88, "in_the_perfect_film": "O at 1.99, 2.04, 2.08, 2.18 and 2.18 Å; nearest metal Zn at 2.56 Å", "moved_from_there_Å": 2.25, "s_electrons_gained_in_r²SCAN": 0.19, "in_the_perfect_film_in_r²SCAN": {"C_Q_MHz": 14.2, "η": 0.24}, "C_Q_MHz": {"r²SCAN": 45.8, "LAK": 47.0, "HSE06": 47.4}, "η": {"r²SCAN": 0.55, "LAK": 0.52, "HSE06": 0.54}}, {"nucleus": "⁶⁷Zn of atom 34", "is": "a metal with a share of the trapped electrons", "neighbours": "O at 1.94, 1.99 and 2.17 Å; nearest metal Zn at 2.44 Å", "from_the_defect_Å": 1.83, "in_the_perfect_film": "O at 1.92, 1.99, 2.04 and 2.04 Å; nearest metal In at 2.82 Å", "moved_from_there_Å": 0.25, "s_electrons_gained_in_r²SCAN": 0.06, "in_the_perfect_film_in_r²SCAN": {"C_Q_MHz": 19.5, "η": 0.7}, "C_Q_MHz": {"r²SCAN": -22.5, "LAK": -22.7, "HSE06": -22.9}, "η": {"r²SCAN": 0.7, "LAK": 0.78, "HSE06": 0.77}}], "other_atoms_within_4_Å": {"columns": "the atom (and its neighbours), its distance from the defect in Å, C_Q in MHz in the perfect film in r²SCAN, the same here in r²SCAN, LAK and HSE06, and η here in r²SCAN", "rows": ["Zn 28 (3 O and 1 H, was 4 O) 1.69 26.2 -15.6 -15.6 -15.9 0.72", "Zn 67 (3 O and 1 H, was 4 O) 1.85 16.7 24.2 24.9 24.9 0.37", "O 129 (In2Zn2) 2.74 -1.57 1.11 1.01 1.08 0.84", "O 91 (InZn3) 2.74 2.05 1.41 1.31 1.46 0.68", "O 143 (InZn3) 2.84 -1.87 -2.21 -2.14 -2.36 0.72", "O 123 (In2Zn2) 2.85 -1.72 -1.95 -1.85 -2.08 0.34", "O 102 (InZn3) 3.02 -1.28 1.38 1.29 1.33 0.76", "O 151 (Zn4) 3.04 2.08 -1.58 -1.51 -1.61 0.40", "O 94 (In3Zn) 3.10 -1.92 1.65 1.56 1.69 0.73", "O 110 (In2Zn2) 3.35 -2.18 2.09 2.05 -2.15 0.97", "Zn 61 (4 O) 3.42 -24.0 -22.2 -22.4 -23.7 0.17", "Zn 66 (4 O) 3.42 16.1 18.7 19.1 19.2 0.67", "O 93 (InZn3) 3.55 -1.49 -0.97 -0.96 -1.02 0.86", "In 10 (6 O) 3.56 234 221 219 233 0.78", "O 106 (InZn3) 3.62 3.23 2.89 2.57 3.00 0.51", "In 6 (5 O) 3.77 -181 193 192 202 0.59", "Zn 57 (4 O) 3.86 17.4 19.5 19.9 19.8 0.20", "O 107 (In3Zn) 3.96 -1.96 -2.00 -1.92 -2.03 0.73"]}, "run_times": ["r²SCAN ground state, with core levels and field gradients, in VASP, 2 runs (156 atoms): 573 to 664 s each on 16 vCPUs (AMD EPYC).", "LAK ground state, with core levels and field gradients, in VASP (156 atoms): 538 s on 16 vCPUs (Intel Xeon).", "HSE06 ground state, with core levels and field gradients, in VASP (156 atoms): 2,797 s on 16 vCPUs (AMD EPYC)."]}